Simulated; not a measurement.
{"formula": "Tl3Cd2MnCl9", "space_group": "P-3m1", "property": "magnetocrystalline anisotropy and orbital moments", "method": {"name": "r²SCAN with spin–orbit coupling, in the projected form, by second variation", "program": "dft", "known_error": "On insulators with first-row d³ or high-spin d⁵ ions in our tests, it missed the measured anisotropy by up to 0.35 meV per magnetic atom. On eight of those in the DFT code, second variation missed by up to 0.13 meV, which was half of that crystal's measured value, and gave the wrong sign for one with a tiny anisotropy. r²SCAN has no unique form for spins that can tilt. On 60 random magnets with small cells, in the DFT code but with older PAW data and coarser k-meshes, the spin–orbit part in its multicollinear form, which we trust less, differed from the projected form's by a median of 21%, and had the other sign for 6. In the projected form, second variation came within 10% of self-consistent runs for 56 of the 58 of those that had both."}, "notes": ["These values belong to the calculated collinear order, which may well not be the real one, and another order would have others.", "Spin–orbit coupling is added to the collinear state by second variation. In r²SCAN the spin moments within atomic spheres are Mn ±4.39 μB. This calculation leaves out the U, so its moments and gap differ from the ground state's. Without spin–orbit coupling, and on a rough k-mesh, the gap is about 2.2 eV.", "The anisotropy is for 0 K, and includes the dipolar energy. We haven't tested the orbital moments against measurements.", "The remaining notes are on the crystal's structure and ground state.", "In our tests on five chlorides and bromides, the gap in r²SCAN with a U was up to 1.5 eV too narrow.", "r²SCAN+U+rVV10 can choose the wrong magnetic order, or give one to a crystal that really has none."], "caution": "Some of these results are doubtful; see the notes after them.", "structure": {"cell": {"a": 7.204, "c": 8.822}, "sites": [["Tl", "1a", 0, 0, 0], ["Tl", "2d", "1/3", "2/3", 0.3296], ["Cd", "2d", "1/3", "2/3", 0.8276], ["Mn", "1b", 0, 0, 0.5], ["Cl", "3e", 0.5, 0, 0], ["Cl", "6i", 0.1633, 0.8367, 0.6628]], "relaxed_in": "r²SCAN+U+rVV10 (U = 1.7 eV on Mn)", "starting_structure": "a calculated one from the Alexandria database"}, "values": {"anisotropy_constant_MJ_per_m3": 0.0031, "anisotropy_energy_meV_per_magnetic_atom": 0.0077, "easy_axis": "a", "hard_axis": "[0.50 1 0.12]", "direction_is_clear_of_the_known_error": false, "orbital_moments_μB": {"spins along a": {"Mn": 0.004}, "spins along [−0.12 −0.25 1]": {"Mn": 0.004}}}, "ground_state": {"method": "r²SCAN+U+rVV10", "program": "dft", "energy_above_hull_meV_per_atom": 43, "magnetic_order": "antiferromagnetic"}, "notes_on_the_results": {"notes": ["In the calculated order, spins are opposed in 2/3 of the Mn–Mn pairs at 7.20 Å and in all at 8.82 Å. The real crystal's pattern can be another.", "The easiest direction comes out as a. Spins along [−0.12 −0.25 1] cost 0.0077 meV per magnetic atom more, and along [0.50 1 0.12], the hardest, 0.0173. The barrier between the first two is K = 0.0031 MJ/m³. K is less than semilocal functionals usually miss by in an insulator, so which direction is easier isn't settled. The order has less symmetry than the crystal, and this is for the domain whose spins are reversed by the shortest step along [110] and kept by that along a.", "In meV per magnetic atom, the energy along [−0.12 −0.25 1] less that along a is made of +0.0010 from spin–orbit coupling in second variation and +0.0067 from the dipolar fields between the atoms (without a sample's shape). Half the change in each element's spin–orbit energy is Tl +0.0002, Cd −0.0003, Mn +0.0014, Cl −0.0001. That splits what two elements cause together equally between them, and would add up to the first part if second order were exact.", "Orbital moments are means over a site's atoms, projected on orthogonalised (Löwdin) atomic orbitals, in second variation, and positive where parallel to the atom's spin.", "The dipolar part is summed over the spin density of the run without spin–orbit coupling. It leaves out each atom's field on itself, taking an atom to be all the points that lie nearest to it. With touching spheres as the atoms, it would be +0.0066 meV per magnetic atom, in place of +0.0067.", "In its projected form, r²SCAN sees the spin density only along the direction that is being tested, so a tilt of the spins away from that direction has no exchange field.", "The finest k-mesh has 128 points, with a smearing of 0.05 eV. The directions are compared by their free energies at that smearing. The PAW data and the cutoff, of 528 eV, are the defaults of the DFT code."]}, "run_times": {"this_property": ["r²SCAN single point (30 atoms, 16 k-points, spin-polarised): 15 s on 8 vCPUs (Intel Xeon).", "NumPy and SciPy, dipolar sum over the spin density: 15 s on 8 vCPUs (Intel Xeon).", "r²SCAN single point with force-theorem magnetic anisotropy, continued from the converged state, 2 runs (30 atoms, 16 k-points, spin-polarised): 64 s and 4.3 min (128-point k-mesh for the non-self-consistent bands) on 8 vCPUs (Intel Xeon).", "Together these used 47 vCPU-minutes."]}}